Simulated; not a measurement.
{"formula": "B6P", "space_group": "R-3m", "property": "vacancy", "of": {"defect": "B vacancy", "site": ["B", "18h", 0.1046, 0.8954, 0.3826], "charge": 0}, "method": {"name": "r²SCAN supercell, relaxed in a fixed cell", "program": "dft", "known_error": "In 25 pure metals the vacancy's energy was 0.3 eV from the measured one on average and up to 1.1 eV off, and five vacancies other than O's in compounds with a gap were 0.2 to 1.1 eV too low; no alloy or metallic compound was checked, and of magnetic compounds only two oxides, whose O vacancies were 0.3 and 0.9 eV too high."}, "notes": ["It is in a supercell of 112 atoms that repeats every 10.5 Å.", "In the compound the chemical potential of B is at most its element's, and wherever it is lower, the vacancy costs less by as much.", "Only the neutral defect was calculated, though in a crystal with a gap a charged one may cost less.", "An element's sites are numbered in the order in which the structure lists them.", "The remaining notes are on the crystal's structure and ground state.", "The gap in r²SCAN is typically 20 to 30% too narrow, by our tests."], "structure": {"cell": {"a": 5.98, "c": 11.829}, "sites": [["B", "18h", 0.1046, 0.8954, 0.3826], ["B", "18h", 0.1555, 0.8445, 0.5284], ["P", "6c", 0, 0, 0.0949]], "relaxed_in": "r²SCAN", "starting_structure": "a calculated one from the Materials Project"}, "values": {"formation_energy_with_its_atom_put_in_its_element_eV": 5.18, "the_same_with_no_atom_moved_eV": 5.82, "element_as": "α-rhombohedral B (space group R-3m)", "change_of_net_moment_muB": 1.0}, "ground_state": {"method": "r²SCAN", "program": "dft", "energy_above_hull_meV_per_atom": 0, "magnetic_order": "none"}, "notes_on_the_results": {"notes": ["Of the sites that DFT relaxed, the cheapest is B1.", "Relaxing moves the nearest atoms: 6 B by between 0.10 Å inwards and 0.23 Å outwards.", "The crystal's gap in r²SCAN is 2.67 eV, and the vacancy leaves 3.0 electrons in it, about 0.7 eV above the valence band (from 0.5 to 0.9 eV in this cell), and 3.0 empty states in it, about 1.8 eV above the valence band (from 1.5 to 2.0 eV in this cell).", "A learned potential (PET-OMat) gave DFT its first guesses, and found no other low minimum by pushing the atoms around this vacancy. Also relaxed: B2, 0.24 eV higher (its largest move is B's 0.17 Å and its highest filled level lies about 0.4 eV above the valence band)."]}, "run_times": {"this_property": ["The learned potential PET-OMat, relaxations of a supercell with a vacancy (111 atoms, 2 defect positions): 96 s on 16 vCPUs (AMD EPYC).", "r²SCAN relaxation in a fixed cell, 5 runs (9 k-points): from 21 s (112 atoms, 4 steps) to 56 s (111 atoms, spin-polarised, 5 steps) on 16 vCPUs (AMD EPYC), summing to 3.0 min.", "r²SCAN single point, 7 runs (111 atoms, spin-polarised): from 29 s (9 k-points) to 81 s (3×3×3 k-mesh) on 16 vCPUs (AMD EPYC), summing to 5.3 min.", "r²SCAN single point, 2 runs (14 atoms): 5 s (72 k-points) and 6 s (6×6×6 k-mesh) on 4 vCPUs (AMD EPYC).", "Together these used 2.7 vCPU-hours.", "Its runs, timed or not, include those on the perfect crystal, but not any shared ones behind its element's energy."]}}